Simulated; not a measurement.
{"formula": "TlGeI3", "space_group": "Pnma", "property": "band gap under pressure", "method": {"name": "r²SCAN+rVV10, from cells of slightly less and more volume with the shape and atoms relaxed, at 0 K", "program": "dft", "known_error": "In our tests of r²SCAN on nine mostly stiff crystals without moments, the gap's dE/d ln V was on average 1.0 eV from the measured one and its dE/dP 7 meV per GPa, though a soft crystal's error per GPa can be many times that."}, "notes": ["The slopes leave out spin–orbit coupling, which can change them.", "The remaining notes are on the crystal's structure and ground state.", "Without spin–orbit coupling, the gap in r²SCAN+rVV10 of a halide of Tl or Pb is typically about 10% too narrow.", "With spin–orbit coupling a gap in r²SCAN+rVV10 is usually too narrow, so it needn't be nearer the real one than the gap without."], "caution": "The crystal's structure or ground state is in some doubt; see the notes after the results.", "structure": {"cell": {"a": 10.13, "b": 4.364, "c": 16.224}, "sites": [["Tl", "4c", 0.0629, 0.25, 0.172], ["Ge", "4c", 0.3375, 0.25, 0.9406], ["I", "4c", 0.2083, 0.25, 0.7853], ["I", "4c", 0.3364, 0.25, 0.5082], ["I", "4c", 0.4788, 0.25, 0.114]], "relaxed_in": "r²SCAN+rVV10", "starting_structure": "a calculated one from the Materials Project"}, "values": {"gap_slope_with_pressure_meV_per_GPa": -88.4, "gap_slope_with_log_volume_eV": 1.89, "least_direct_gap_slope_with_log_volume_eV": 1.62, "hydrostatic_bulk_modulus_GPa": 21.4}, "ground_state": {"method": "r²SCAN+rVV10", "program": "dft", "energy_above_hull_meV_per_atom": 0, "band_gap_eV": 2.09, "band_gap_with_spin_orbit_eV": 1.91, "magnetic_order": "none"}, "notes_on_the_results": {"notes": ["With 2% less and more volume (steps of 0.02 in ln V), and the shape and atoms relaxed, the pressure changes by +0.46 and −0.40 GPa, which is a bulk modulus of 21.4 GPa. Each 1% of volume changes a by 0.61%, b by 0.21% and c by 0.18%.", "The r²SCAN+rVV10 gap changes by −38 meV when squeezed and by +38 meV when stretched, so dE/d ln V is 1.89 eV and dE/dP is −88.4 meV per GPa.", "The least direct gap changes by −32 meV when squeezed and by +33 meV when stretched, so its dE/d ln V is 1.62 eV and its dE/dP is −76.0 meV per GPa.", "The remaining notes are on the crystal's structure and ground state.", "Only estimates put some other structures of this formula higher, so one may still be lower. They rest partly on a stored DFT result in the DFT code's r²SCAN, shifted by a fit to the scale of the DFT code's r²SCAN+rVV10, and partly on a structure that a learned potential relaxed, and DFT didn't.", "The ground state's band edges weren't searched for again with spin–orbit coupling, so its gap with that may be too wide."]}, "run_times": {"this_property": ["r²SCAN+rVV10 relaxation in a fixed cell, 6 runs (20 atoms, 60 k-points): from 21 s (1 step) to 80 s (5 steps) on 16 vCPUs, summing to 4.3 min.", "r²SCAN+rVV10 single point with band energies, 3 runs (20 atoms, 16 k-points, bands at 55 k-points): 31 to 57 s each on 16 vCPUs, summing to 2.4 min.", "Together these used 1.8 vCPU-hours."]}}